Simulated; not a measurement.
{"material": "amorphous SiO₂/largely crystalline HfO₂ with an oxide layer of 50% Pm and 50% Sm, at 10.9×10¹⁴ cations/cm²", "family": "thinner and thicker dipole layers between amorphous silica and largely crystalline hafnia", "design": {"dopant": "Pm", "codopant": "Sm", "share": 50, "cations": 12}, "added_cations_1e14_per_cm2": {"Pm": 5.44, "Sm": 5.44}, "method": "Learned potentials made this structure. NEP89 quenched the two films, and PET-MAD relaxed them, and then, with every mass set to 25 u, melted the middle of the stack at 5000 K, held it at 3200 K for 4.5 ps, cooled it to 1400 K in 9 ps and then to 100 K, and relaxed it. r²SCAN in our DFT code at 500 eV (PAW, Γ point, dipole correction) then relaxed it for up to 12 steps, towards 0.12 eV/Å. Atoms tagged 0 stayed where the potentials put them, and those tagged 2 moved as one body. The undoped stacks' and crystalline oxides' values were calculated beforehand in our DFT code, with the same PAW files. A threshold shift is the vacuum step of a blank, which is the same stack with a layer of HfO₂, less this stack's. The learned potential is poor for open 4f shells, so it melted La in place of Pm, and only the DFT relaxation tells the two apart. There Pm is trivalent, with its 4f electrons held in the core, so their levels are left out of the gap. The learned potential is poor for open 4f shells, so it melted Y in place of Sm, and only the DFT relaxation tells the two apart. There Sm is trivalent, with its 4f electrons held in the core, so their levels are left out of the gap. The blank's layer has as many cations as this one. What HSE06 adds to the blank is taken from a blank with eight. No cell was tested for whether bonds still join the silica to the hafnia.", "check_against_measurements": "At this dose the method failed its check. With La, Al and Y, mean shifts from the blank were 0.37 V off, where predicting no shift gives 0.29, though the three came out in the measured order. From the stack with no layer, which wasn't the check's zero, they were 0.20 V off. The measured values were interpolated or scaled from other doses, and the other elements and quantities are unchecked at this one. No measured shift was compared for Pm. No measured shift was compared for Sm.", "limits": "There is no silicon channel, gate metal or fixed charge, and the layer was put at the interface by hand. The potentials have no explicit long-range electrostatics. PET-MAD's energies favour large dipoles more than r²SCAN's do, so it probably exaggerates differences between layers. The slab's free faces can set its gap. The melt's height is fixed by an assumed volume for each oxide, which the added thickness mostly repeats.", "note": "This is one small glass. Its step scatters from glass to glass by 0.6 to 1.2 V, depending on the layer, so only the mean of many is a prediction. A state's shares are as our DFT code divides it among the atoms, and another division would give other shares.", "caution": "Some of these results are doubtful; see the notes after them.", "zero_of_the_shifts": "The blank only adds HfO₂ to HfO₂, which should shift nothing, yet its vacuum step lies 0.41 ± 0.05 V from that of the stack with no layer, for an unknown cause. So the zero of these shifts is unsure by about that much, and those from the blank were mostly more negative than the measured ones.", "threshold_shift_of_all_cells_V": {"mean": -0.766, "standard_error": 0.071, "cells": 128, "mean_from_the_stack_with_no_layer": -0.356}, "r2SCAN": {"vacuum_step_hafnia_less_silica_eV": 0.459, "slab_gap_eV": 3.654, "highest_filled_state_shares": {"Si": 0.0, "O": 0.94, "Hf": 0.02, "Pm": 0.02, "Sm": 0.02}, "lowest_empty_state_shares": {"Si": 0.23, "O": 0.71, "Hf": 0.0, "Pm": 0.01, "Sm": 0.05}, "threshold_shift_V": -1.983, "largest_force_left_eV_per_angstrom": 0.203, "dopants": {"Pm": {"effective_coordination_number": 5.36, "oxygen_bond_angstrom": 2.367, "share_of_its_oxygens_on_Si": 0.32, "share_of_its_oxygens_on_Hf": 0.4}, "Sm": {"effective_coordination_number": 4.84, "oxygen_bond_angstrom": 2.299, "share_of_its_oxygens_on_Si": 0.44, "share_of_its_oxygens_on_Hf": 0.37}}, "Si_O_Si_bridges": 42, "oxygens_on_one_Si": 12, "O_O_bonds": 0}, "structure_from_the_learned_potentials": {"cell_angstrom": [10.5, 10.5, 31.0], "elements": "Si O O O O O O O O O Si Si O Si O O O O O Si O O Si Si Si O O Si O O O O O Si Si Si Si O O O Si O Si O O Si O Si O O O O O O O Si Si O O Si O Si Si O O Si O O O O O Si Hf Hf O Hf Hf O O O Hf O Hf O O O O O O O O O O O Hf Hf O O O O O O O O O O O Hf O O O Hf O Hf Hf O Hf O O Hf O Hf Hf O O Hf O O Hf O O Hf Hf O Hf O O O Hf O Hf O O Hf Pm O Sm Pm O Sm O O Pm Pm O Pm O Sm O O O O O O Sm O O Sm O O O O Pm Sm", "tags": "010010000000111110100001100110100011110101010110101010110010011000011110111212122212222222211122112221121221121212111212122211122111212111121221111111111111111111111111111111", "positions_angstrom": [[1.001, 0.464, 6.442], [0.476, 9.31, 10.305], [0.733, 9.462, 5.816], [10.414, 1.648, 6.101], [2.721, 9.538, 12.763], [9.079, 9.995, 8.78], [3.467, 5.588, 7.655], [7.79, 6.24, 5.454], [2.524, 7.428, 5.829], [0.857, 7.606, 7.767], [3.625, 1.691, 6.906], [9.263, 5.832, 6.037], [8.042, 2.734, 15.436], [3.604, 8.956, 11.563], [6.424, 2.783, 13.015], [0.589, 5.485, 13.814], [5.17, 4.789, 11.139], [1.061, 4.887, 8.004], [10.147, 3.616, 11.519], [0.24, 6.236, 8.397], [2.949, 3.075, 7.393], [9.174, 3.035, 8.134], [0.988, 7.881, 6.165], [6.398, 5.676, 10.636], [3.637, 4.223, 11.315], [4.939, 6.402, 5.506], [7.831, 2.153, 6.076], [2.173, 4.961, 13.813], [0.267, 6.558, 10.004], [4.55, 7.909, 7.587], [5.305, 1.651, 10.623], [6.599, 3.22, 8.134], [0.977, 0.293, 8.048], [2.572, 4.368, 8.267], [7.146, 3.579, 14.289], [0.031, 0.017, 9.309], [0.953, 7.854, 10.854], [7.428, 9.034, 10.684], [10.41, 6.859, 5.445], [5.019, 8.237, 12.1], [3.802, 6.824, 6.622], [8.118, 2.378, 10.351], [9.294, 2.764, 6.51], [7.624, 4.842, 9.926], [5.089, 1.95, 6.238], [6.636, 8.209, 11.934], [2.954, 4.118, 9.832], [7.906, 3.385, 9.111], [3.836, 2.872, 12.201], [3.947, 0.714, 8.14], [4.915, 0.641, 13.138], [9.305, 6.053, 7.661], [0.006, 1.341, 10.195], [6.349, 5.993, 7.616], [0.086, 7.693, 12.22], [5.214, 1.934, 12.271], [7.565, 9.588, 9.11], [6.233, 4.165, 5.68], [9.259, 1.221, 12.479], [6.339, 5.727, 6.01], [6.504, 0.295, 8.884], [4.952, 0.529, 9.477], [9.514, 2.172, 11.217], [2.498, 0.951, 5.995], [7.126, 8.416, 8.091], [6.422, 2.822, 6.547], [9.533, 4.225, 5.785], [7.178, 6.594, 11.782], [5.709, 6.918, 9.837], [2.568, 7.811, 10.87], [4.195, 9.831, 10.288], [5.906, 7.376, 8.322], [1.884, 3.099, 21.406], [8.726, 2.978, 21.378], [7.075, 1.733, 21.76], [8.844, 7.026, 25.127], [5.374, 8.002, 21.392], [1.841, 8.28, 23.542], [3.522, 1.802, 21.737], [1.844, 0.305, 23.737], [3.593, 9.692, 24.026], [5.343, 8.28, 23.544], [7.041, 5.431, 20.116], [0.096, 5.876, 25.55], [3.593, 3.069, 25.497], [8.844, 5.553, 23.74], [0.094, 8.316, 25.499], [5.342, 3.029, 23.541], [7.089, 3.068, 25.496], [7.093, 8.318, 25.502], [3.595, 0.629, 25.551], [0.005, 9.415, 21.81], [3.65, 6.851, 21.572], [9.798, 4.259, 17.031], [3.594, 4.441, 24.026], [0.094, 9.69, 24.028], [3.502, 0.338, 18.387], [5.404, 6.632, 19.735], [0.094, 3.067, 25.495], [7.092, 0.628, 25.555], [1.844, 3.03, 23.541], [5.75, 9.232, 19.776], [0.022, 3.814, 21.875], [3.594, 5.878, 25.553], [6.844, 5.354, 17.819], [8.843, 8.28, 23.544], [5.345, 0.304, 23.736], [0.03, 10.449, 19.92], [7.087, 9.492, 21.933], [5.342, 5.555, 23.737], [1.455, 1.38, 20.397], [7.093, 9.691, 24.03], [3.696, 9.418, 21.826], [1.845, 7.025, 25.124], [5.309, 2.778, 21.483], [7.126, 6.916, 21.631], [7.12, 0.248, 20.381], [8.842, 0.304, 23.741], [2.784, 9.486, 15.646], [5.344, 1.776, 25.124], [5.423, 4.017, 19.933], [8.843, 1.776, 25.126], [5.343, 7.026, 25.126], [7.092, 5.879, 25.55], [3.62, 4.262, 21.817], [3.344, 0.328, 20.365], [7.14, 4.262, 21.874], [0.094, 0.628, 25.551], [1.845, 1.777, 25.124], [0.194, 6.921, 21.072], [1.886, 9.335, 19.931], [1.939, 7.887, 21.34], [7.092, 4.442, 24.026], [4.468, 1.321, 15.873], [0.094, 4.441, 24.025], [5.272, 1.262, 20.048], [9.061, 1.325, 20.274], [1.883, 4.317, 19.84], [8.912, 7.947, 21.301], [1.846, 5.555, 23.734], [7.902, 3.714, 17.503], [3.59, 8.319, 25.496], [8.843, 3.03, 23.542], [3.688, 5.33, 19.873], [5.307, 9.782, 15.124], [2.026, 3.486, 14.412], [9.537, 5.512, 12.183], [0.327, 5.896, 18.685], [8.554, 6.735, 19.531], [4.781, 2.121, 17.858], [6.093, 4.43, 15.162], [2.444, 6.905, 19.333], [1.375, 7.913, 14.716], [2.563, 1.128, 14.496], [3.051, 5.956, 14.733], [9.272, 0.278, 16.3], [8.452, 3.952, 19.571], [2.646, 8.754, 17.759], [2.675, 5.122, 12.246], [7.325, 8.818, 13.234], [7.162, 9.563, 16.452], [10.047, 9.368, 14.606], [0.391, 1.571, 15.339], [1.085, 7.373, 16.956], [10.23, 3.558, 14.997], [4.752, 7.736, 16.861], [0.16, 10.228, 17.997], [9.31, 9.603, 12.695], [8.384, 4.48, 13.664], [6.99, 2.027, 17.965], [8.638, 9.345, 19.803], [3.882, 4.428, 17.912], [6.8, 7.976, 18.028], [4.642, 5.585, 16.308]]}, "structure_after_r2SCAN": {"cell_angstrom": [10.5, 10.5, 31.0], "elements": "Si O O O O O O O O O Si Si O Si O O O O O Si O O Si Si Si O O Si O O O O O Si Si Si Si O O O Si O Si O O Si O Si O O O O O O O Si Si O O Si O Si Si O O Si O O O O O Si Hf Hf O Hf Hf O O O Hf O Hf O O O O O O O O O O O Hf Hf O O O O O O O O O O O Hf O O O Hf O Hf Hf O Hf O O Hf O Hf Hf O O Hf O O Hf O O Hf Hf O Hf O O O Hf O Hf O O Hf Pm O Sm Pm O Sm O O Pm Pm O Pm O Sm O O O O O O Sm O O Sm O O O O Pm Sm", "tags": "010010000000111110100001100110100011110101010110101010110010011000011110111212122212222222211122112221121221121212111212122211122111212111121221111111111111111111111111111111", "positions_angstrom": [[1.001, 0.464, 6.442], [0.501, 9.259, 10.231], [0.733, 9.462, 5.816], [10.414, 1.648, 6.101], [2.57, 9.667, 12.452], [9.079, 9.995, 8.78], [3.467, 5.588, 7.655], [7.79, 6.24, 5.454], [2.524, 7.428, 5.829], [0.857, 7.606, 7.767], [3.625, 1.691, 6.906], [9.263, 5.832, 6.037], [8.258, 2.347, 15.196], [3.596, 8.974, 11.452], [6.43, 2.605, 12.951], [0.661, 5.468, 13.709], [5.204, 4.718, 11.109], [1.061, 4.887, 8.004], [10.22, 3.658, 11.36], [0.24, 6.236, 8.397], [2.949, 3.075, 7.393], [9.174, 3.035, 8.134], [0.988, 7.881, 6.165], [6.388, 5.661, 10.622], [3.67, 4.148, 11.265], [4.939, 6.402, 5.506], [7.831, 2.153, 6.076], [2.256, 4.984, 13.701], [0.276, 6.553, 9.99], [4.55, 7.909, 7.587], [5.279, 1.701, 10.498], [6.599, 3.22, 8.134], [0.977, 0.293, 8.048], [2.572, 4.368, 8.267], [7.28, 3.244, 14.213], [0.037, -0.009, 9.304], [1.02, 7.838, 10.815], [7.405, 9.011, 10.662], [10.41, 6.859, 5.445], [4.958, 8.216, 12.068], [3.802, 6.824, 6.622], [8.122, 2.374, 10.341], [9.294, 2.764, 6.51], [7.637, 4.852, 9.912], [5.089, 1.95, 6.238], [6.576, 8.21, 11.91], [2.998, 4.042, 9.786], [7.906, 3.385, 9.111], [3.859, 2.795, 12.155], [3.947, 0.714, 8.14], [4.922, 0.44, 12.833], [9.305, 6.053, 7.661], [-0.01, 1.271, 10.241], [6.349, 5.993, 7.616], [0.187, 7.695, 12.192], [5.219, 1.831, 12.157], [7.565, 9.588, 9.11], [6.233, 4.165, 5.68], [9.28, 1.391, 12.53], [6.339, 5.727, 6.01], [6.504, 0.295, 8.884], [4.96, 0.521, 9.431], [9.536, 2.223, 11.196], [2.498, 0.951, 5.995], [7.126, 8.416, 8.091], [6.422, 2.822, 6.547], [9.533, 4.225, 5.785], [7.122, 6.595, 11.782], [5.689, 6.898, 9.824], [2.627, 7.765, 10.759], [4.272, 9.763, 10.178], [5.906, 7.376, 8.322], [1.844, 3.381, 20.919], [8.71, 3.228, 20.924], [7.051, 1.991, 21.19], [8.824, 7.281, 24.625], [5.384, 8.321, 20.874], [1.82, 8.536, 23.04], [3.478, 2.095, 21.303], [1.823, 0.561, 23.235], [3.572, 9.948, 23.524], [5.322, 8.536, 23.042], [7.01, 5.681, 19.656], [0.076, 6.132, 25.048], [3.572, 3.325, 24.995], [8.823, 5.809, 23.239], [0.073, 8.571, 24.997], [5.321, 3.285, 23.039], [7.069, 3.324, 24.994], [7.072, 8.574, 25.0], [3.574, 0.885, 25.049], [-0.091, 9.695, 21.35], [3.668, 7.118, 21.092], [9.756, 4.284, 16.734], [3.573, 4.696, 23.524], [0.073, 9.946, 23.527], [3.334, 0.667, 17.967], [5.384, 6.904, 19.22], [0.073, 3.323, 24.993], [7.072, 0.884, 25.053], [1.823, 3.286, 23.039], [5.803, 9.491, 19.203], [0.001, 4.108, 21.385], [3.573, 6.134, 25.051], [6.918, 5.555, 17.413], [8.822, 8.536, 23.042], [5.325, 0.56, 23.235], [0.014, 10.697, 19.55], [7.09, 9.765, 21.384], [5.322, 5.81, 23.236], [1.401, 1.659, 19.961], [7.072, 9.946, 23.529], [3.748, 9.694, 21.352], [1.824, 7.281, 24.622], [5.285, 3.031, 20.998], [7.09, 7.173, 21.139], [7.112, 0.606, 19.718], [8.822, 0.56, 23.24], [2.827, 9.453, 15.231], [5.323, 2.031, 24.622], [5.415, 4.267, 19.448], [8.822, 2.032, 24.624], [5.322, 7.281, 24.625], [7.071, 6.135, 25.049], [3.591, 4.54, 21.303], [3.287, 0.627, 19.96], [7.108, 4.51, 21.397], [0.073, 0.884, 25.049], [1.824, 2.033, 24.622], [0.142, 7.189, 20.62], [1.863, 9.619, 19.643], [1.925, 8.078, 20.905], [7.071, 4.697, 23.524], [4.56, 1.281, 15.465], [0.074, 4.697, 23.523], [5.176, 1.49, 19.604], [9.112, 1.605, 19.821], [1.839, 4.584, 19.341], [8.834, 8.252, 20.822], [1.825, 5.811, 23.232], [7.89, 3.788, 17.179], [3.569, 8.575, 24.994], [8.822, 3.286, 23.04], [3.658, 5.609, 19.416], [5.441, 9.74, 14.91], [2.233, 3.507, 14.307], [9.511, 5.543, 12.133], [0.247, 6.067, 18.365], [8.552, 6.992, 19.065], [4.764, 2.333, 17.389], [6.341, 3.93, 15.357], [2.339, 7.163, 18.925], [1.374, 7.88, 14.483], [2.683, 1.035, 14.201], [3.118, 6.105, 14.466], [9.367, 0.26, 16.025], [8.457, 4.226, 19.156], [2.341, 9.059, 17.432], [2.692, 5.081, 12.111], [7.263, 8.841, 13.195], [7.304, 9.775, 16.153], [10.02, 9.277, 14.449], [0.614, 1.398, 15.046], [0.882, 7.42, 16.586], [10.389, 3.408, 14.774], [5.139, 7.894, 16.272], [0.318, 10.277, 17.644], [9.319, 9.675, 12.543], [8.342, 4.324, 13.568], [7.104, 2.038, 17.874], [8.626, 9.624, 19.248], [3.857, 4.715, 17.491], [6.93, 8.185, 17.679], [4.916, 5.727, 15.949]]}, "notes_on_the_results": {"known_limit": "Where our DFT code holds a lanthanide's 4f shell in the core, it uses pslibrary's PAW files with an added f projector. That projector was set by agreement with VASP, so a repeat in VASP isn't wholly independent. "}, "run_times": ["melt and quench of 2 cells with the learned potential PET-MAD, 64 runs (174 atoms): 3,325 to 5,804 s each on 4 vCPUs (AMD EPYC, Intel Xeon).", "r²SCAN relaxation in our DFT code, 128 runs (174 atoms): 193 to 1,130 s each on 16 vCPUs (AMD EPYC, Intel Xeon).", "HSE06 single point in our DFT code, 4 runs (174 atoms): 570 to 1,102 s each on 16 vCPUs (AMD EPYC, Intel Xeon)."]}